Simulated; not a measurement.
{"formula": "NaHgCrCl6", "space_group": "P-31c", "property": "band gap", "method": {"name": "HSE06, without phonons or spin–orbit coupling, but for the values that name the coupling", "program": "dft", "known_error": "In our tests on 44 magnetic insulators of 3d metals, HSE06 missed the measured gap, mostly an edge of absorption, by 0.7 eV on average, and was usually too wide."}, "notes": ["Whether the gap is direct is judged in the zone of the magnetic cell, which is twice as large as the crystal's primitive cell and folds its bands.", "Excitations within a partly filled d shell can absorb light far below this gap.", "That is with the moments along c, and is only an estimate, since a magnet's band edges may be other states in the two methods.", "The remaining notes are on the crystal's structure and ground state.", "r²SCAN+U+rVV10 can choose the wrong magnetic order, or give one to a crystal that really has none."], "structure": {"cell": {"a": 6.5, "c": 11.697}, "sites": [["Na", "2b", 0, 0, 0], ["Hg", "2c", "1/3", "2/3", 0.25], ["Cr", "2d", "2/3", "1/3", 0.25], ["Cl", "12i", 0.0363, 0.3749, 0.6318]], "relaxed_in": "r²SCAN+U+rVV10 (U = 1 eV on Cr)", "starting_structure": "a calculated one from the Alexandria database"}, "values": {"band_gap_eV": 3.84, "gap_type": "indirect", "least_direct_gap_eV": 3.87, "band_gap_with_spin_orbit_eV": 3.81, "sizes_of_the_largest_moments_within_atomic_spheres_μB": {"Cr": 2.77}}, "ground_state": {"method": "r²SCAN+U+rVV10", "program": "dft", "energy_above_hull_meV_per_atom": 26, "band_gap_eV": 2.76, "band_gap_with_spin_orbit_eV": 2.72, "magnetic_order": "antiferromagnetic"}, "notes_on_the_results": {"notes": ["The gap with spin–orbit coupling is HSE06's, less the 0.03 eV that the coupling takes from the gap in r²SCAN+U+rVV10 on this structure."]}, "run_times": {"this_property": ["HSE06 single point with band energies (36 atoms, 8 k-points, bands at 7 k-points, spin-polarised): 2.5 min on 32 vCPUs (Intel Xeon)."]}}